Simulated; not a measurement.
{"formula": "NiP2", "space_group": "Pnnm", "property": "plasma frequency and Fermi velocity", "method": {"name": "r²SCAN", "program": "The DFT code and BoltzTraP2 26.3.1", "known_error": "In our tests on 28 metals, its plasma frequencies missed the measured ones by 13% in the median and were mostly too high, most of all in the magnets Fe and FeSn, at 1.7 and 2.6 times the measured."}, "notes": ["BoltzTraP2 interpolated the bands from 408 irreducible k-points. The sums over the Fermi surface are at 300 K, without spin–orbit coupling. The plasma frequency is Drude's, unscreened. All electrons are taken to have one mean free path λ, which isn't calculated. Correlations that make electrons heavier are left out."], "structure": {"cell": {"a": 4.364, "b": 5.449, "c": 3.461}, "sites": [["Ni", "2a", 0, 0, 0], ["P", "4g", 0.2002, 0.3789, 0]], "relaxed_in": "r²SCAN", "starting_structure": "a calculated one from the Alexandria database"}, "values": {"plasma_frequency_eV": 2.62, "rms_fermi_velocity_1e5_m_per_s": 4.29, "resistivity_times_mean_free_path_1e-16_ohm_m2": 35.7, "lowest_plasma_frequency_eV": 2.36, "highest_plasma_frequency_eV": 2.83, "resistivity_times_mean_free_path_along_best_axis_1e-16_ohm_m2": 33.4, "resistivity_times_mean_free_path_along_worst_axis_1e-16_ohm_m2": 38.3}, "ground_state": {"method": "r²SCAN", "program": "dft", "energy_above_hull_meV_per_atom": 0, "magnetic_order": "none"}, "notes_on_the_results": {"notes": ["The plasma frequency is 2.83 eV along c, 2.64 along a and 2.36 along b, with a root mean square of 2.62. On their own k-mesh, these sums have 0.20 states per eV and atom at the Fermi level.", "The resistivity times λ is 33.4 × 10⁻¹⁶ Ω m² along c, 35.8 along a and 38.3 along b, with a harmonic mean of 35.7."]}, "run_times": {"this_property": ["r²SCAN single point with band energies, 2 runs (6 atoms, 540 k-points): 17 s (bands at 160 k-points) and 20 s (bands at 320 k-points) on 4 vCPUs (Intel Xeon).", "r²SCAN single point with band energies (6 atoms, 540 k-points, bands at 408 k-points): 4 s on 16 vCPUs (AMD EPYC).", "BoltzTraP2, band interpolation and Boltzmann transport, 2 runs (6 atoms, 6 bands): 5 s (160 irreducible k-points) and 6 s (408 irreducible k-points) on 4 vCPUs (AMD EPYC).", "Together these used 4.3 vCPU-minutes."]}}